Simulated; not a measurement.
{"formula": "BaZnGe", "space_group": "P6_3/mmc", "property": "electron–phonon coupling and superconductivity", "method": {"name": "Harmonic phonons and their coupling to the electrons by linear response in r²SCAN, without spin–orbit coupling, and then the isotropic Eliashberg equations, with an assumed μ* of 0.13, the conventional value (arXiv:cond-mat/9604124), which we take at the phonons' root mean square energy", "program": "dft", "known_error": "In our tests on 39 superconductors it gave 0.3 to 5.5 times the measured transition temperature, and typically 1.3 times, on 20 its λ was typically 1.5 times the value inferred from experiment, and a few metals that hardly superconduct, or don't, got transitions of up to 12 K."}, "notes": ["The mesh of phonons stands for a supercell 13 Å wide. The electrons' smearing of 0.4 eV, with which the phonons were calculated, can hide a weak charge-density wave. For the sums over the Fermi surface, the phonons and their coupling were interpolated onto a much denser mesh.", "With an eighth of the points on the mesh for the Fermi surface, λ comes out within 1%. The full mesh's density of states is within 3% of the converged one. The phonons' own mesh wasn't refined. At q = (0.5, 0, 0) and q = (0.5, 0, 0.5) in the reciprocal axes of the cell that is given, where a distortion would double the primitive cell, the phonons are merely interpolated, so an instability there could be missed.", "A transition temperature of zero means that none was found down to 0.1 K."], "structure": {"cell": {"a": 4.424, "c": 9.782}, "sites": [["Ba", "2a", 0, 0, 0], ["Zn", "2c", "1/3", "2/3", 0.25], ["Ge", "2d", "1/3", "2/3", 0.75]], "relaxed_in": "r²SCAN", "starting_structure": "a measured one from the Crystallography Open Database"}, "values": {"electron_phonon_coupling_lambda": 0.19, "lambda_by_the_element_that_moves": {"Ba": 0.08, "Zn": 0.04, "Ge": 0.07}, "three_lowest_branches_share_of_lambda_percent": 26, "most_strongly_coupled_share_of_the_zone_that_gives_half_of_lambda_percent": 16, "superconducting_temperature_K": 0.0, "superconducting_temperature_at_other_mu_star_K": {"0.10": 0, "0.16": 0}, "superconducting_temperature_anisotropic_K": 0.0, "sommerfeld_coefficient_with_phonon_enhancement_mJ_per_K2_per_mol_of_formula_units": 1.4, "states_of_both_spins_at_fermi_level_per_eV_per_atom": 0.17, "plasma_energy_eV": 1.9, "root_mean_square_fermi_speed_1e6_m_per_s": 0.47, "coupling_weighted_logarithmic_mean_phonon_energy_meV": 11, "coupling_weighted_root_mean_square_phonon_energy_meV": 14, "lambda_times_mean_square_phonon_energy_meV2": 35, "phonon_energy_below_which_half_of_lambda_lies_meV": 11, "highest_phonon_energy_meV": 25}, "ground_state": {"method": "r²SCAN", "program": "dft", "energy_above_hull_meV_per_atom": 0, "magnetic_order": "none"}, "run_times": {"this_property": ["r²SCAN single point, 2 runs (6 atoms): 5 s (75 k-points) and 11 s (605 k-points) on 4 vCPUs (AMD EPYC).", "r²SCAN relaxation (6 atoms, 324 k-points, 2 steps): 13 s on 4 vCPUs (AMD EPYC).", "r²SCAN DFPT electron–phonon coupling with its ground state, Boltzmann resistivity and Eliashberg equations (6 atoms, 486 k-points, 18-point q-mesh, 3,888-point fine k- and q-mesh): 30 min on 60 vCPUs (Intel Xeon).", "Together these used 30 vCPU-hours."]}}